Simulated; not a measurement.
{"formula": "Cs2N2S", "space_group": "C2/c", "property": "band gap", "method": {"name": "HSE06, without phonons or spin–orbit coupling, but for the values that name the coupling", "program": "dft", "known_error": "In our tests on 150 semiconductors to which it gave 1 to 4 eV, HSE06 missed the measured gap by 0.3 eV on average, and was up to about 1 eV too narrow in ionic ones."}, "notes": ["Coordinates of k are in the reciprocal axes of the conventional cell."], "structure": {"cell": {"a": 10.032, "b": 5.949, "c": 10.022, "beta": 110.36}, "sites": [["Cs", "8f", 0.1232, 0.2321, 0.1275], ["N", "8f", 0.2319, 0.327, 0.5193], ["S", "4e", 0, 0.7312, 0.25]], "relaxed_in": "r²SCAN+rVV10", "starting_structure": "a calculated one from the Alexandria database"}, "values": {"band_gap_eV": 2.12, "gap_type": "indirect", "valence_top_at": "zone-boundary point k = (0.5, 0.5, −0.5)", "conduction_bottom_at": "Γ", "least_direct_gap_eV": 2.29, "least_direct_gap_at": "Γ", "band_gap_with_spin_orbit_eV": 2.11}, "ground_state": {"method": "r²SCAN+rVV10", "program": "dft", "energy_above_hull_meV_per_atom": 0, "band_gap_eV": 1.35, "magnetic_order": "none"}, "notes_on_the_results": {"notes": ["The gap with spin–orbit coupling is HSE06's, less the 0.01 eV that the coupling takes from the gap in r²SCAN on this structure."]}, "run_times": {"this_property": ["HSE06 single point with band energies (10 atoms, 64 k-points, bands at 3 k-points): 33 s on 16 vCPUs (Intel Xeon).", "r²SCAN single point, 2 runs (10 atoms): 8 s (32 k-points) and 16 s (160 k-points) on 4 vCPUs (Intel Xeon).", "r²SCAN single point with band energies (10 atoms, 32 k-points, bands at 80 k-points): 4 s on 16 vCPUs (AMD EPYC).", "r²SCAN single point with band energies (10 atoms, 32 k-points, bands at 20 k-points): 17 s on 4 vCPUs (Intel Xeon).", "r²SCAN+SOC single point with band energies (10 atoms, 32 k-points, with a search for the band edges over many further k-points): 21 s on 16 vCPUs (Intel Xeon).", "Together these used 18 vCPU-minutes.", "Of these, the runs added for a study of the band edges with spin–orbit coupling (methods run: r²SCAN, r²SCAN+SOC) used 9.4 vCPU-minutes.", "A calculation may also rest on runs that weren't added for it."]}}